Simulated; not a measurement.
{"step": "TiF4* + SiI3* → TiF3* + SiFI3*", "face": "Ti₅Si₃(0001)", "about": "Part of a network of reactions for the thermal atomic layer deposition of Ti5Si3 on itself. The slab was cut from the crystal at rev-vdW-DF2's lattice (a = 7.444, c = 5.105 Å), and is 7.7 Å thick, with its lowest 53% of atoms held and Si and Ti outermost. In rev-vdW-DF2 it had the lowest surface energy of 13 endings of 3 low-index faces that aren't polar, each in its smallest cell, at chemical potentials midway between those of the film's equilibria with its two neighbouring solids. It's a magnet in rev-vdW-DF2, with up to 0.3 μB on an atom, and the learned potentials that proposed its structures take no spin. In rev-vdW-DF2's tests of this slab with Cl, CO and an adatom, a finer k-mesh than the energies' moved an energy of adsorption by up to 0.005 eV (0.2%), and more held layers by 0.08 eV (3.8%), where the percentages are of those energies' mean size. The moments lie in the slab's held underside, and the calculated crystal has none. They vary by a few μB a cell with the method and the k-mesh, at little cost in energy. r²SCAN+rVV10 would make the clean slab a stronger magnet, and 10 meV an atom lower than without spin, but that state isn't used.", "method": "Plane-wave PAW DFT in our DFT code. rev-vdW-DF2 made the structures and vibrations, from starts that learned potentials proposed, and r²SCAN+rVV10, optB88-vdW and RPBE are single points on those structures. optB88-vdW is close kin to rev-vdW-DF2, so their agreement shows little, and RPBE has no dispersion, so it binds large fragments too weakly. A star marks what is adsorbed. Each fragment is alone in its cell on a clean face, where a film that grows is crowded and rough. Energies are electronic, with no zero-point energy unless they say so. The slab is Ti54Si36, with its lowest 48 atoms held, in a cell of 1.44 nm² by 25 Å, with a dipole correction. Its k-mesh is 2×2 shifted for structures and 3×3 shifted for energies, which are extrapolated from a Gaussian smearing of 0.2 eV. Each energy had a search for lower electronic states. rev-vdW-DF2's also tested for a magnet, and the other methods have spin only where it found one. Wavenumbers are with the slab held still, so by the reduced mass the stretch of a bond to one of its atoms is too low, by up to about half where that atom is much the lighter. Reactants and products are each at their lowest found, and apart, from runs that aren't among those timed here. For a metal complex that any cycle doses, a whole silane, H2, O2, O3 and N2O, that is only among the forms in which it lands from the gas. Atoms count as bonded within 1.22 times the sum of their covalent radii plus 0.1 Å, and hollows of different stacking aren't told apart.", "search": "The learned potential PET-MAD began 18 scans and 40 guesses with the bonds half made, and refined the lowest, which it also tried at 24 other places. Another learned potential climbed from 32 copies of the lowest tops. DFT tried 2 of the lowest paths, and a lower one may exist. Moves between sites and conformers are taken to be faster than the step. One calculator jumped between all these structures, which is the likely cause of any warning on its trajectory's energy.", "known_errors": ["Against 15 barriers of small molecules on Ru, Rh, Ir and NiAl, derived from measurements (three are those of functionals that match molecular beams, one of them RPBE), the mean absolute error was 0.41 eV (46% of the mean size) in rev-vdW-DF2, 0.50 (55%) in r²SCAN+rVV10, 0.35 (39%) in optB88-vdW and 0.16 (18%) in RPBE. On average rev-vdW-DF2 put the 7 from the gas 0.56 eV (77%) too low, the 5 splittings on the surface 0.29 eV (31%) too low and the 3 recombinations 0.28 eV (22%) too high. In rev-vdW-DF2, 29 differences between them of over 0.2 eV (0.87 on average) were 58% off, and 86% had the right sign. So rev-vdW-DF2 missed our pass mark (0.2 eV and 25%, with differences under 50% off and 85% right in sign). RPBE met it. Trends between faces are barely tested. No measured case had a halogen, a precursor or a large ligand, or was on Mo or a silicide.", "In all 26 whole reactions that were checked against tabulated enthalpies (of metal halides, carbonyls and RuO₄), all four methods put the way from the gaseous precursor to the film too far uphill, by a mean 1.6 to 1.9 eV a molecule (47% to 57% of the mean size). Their spread doesn't show this error, and how it's shared among the steps is unknown.", "A random 162 steps were searched again on PET-MAD alone, about three times as hard and from another seed. In rev-vdW-DF2 its top was over 0.1 eV lower (about 14% of a typical barrier) in 24, and that much higher in 11. Only 10 of the lower ones were converged saddles that lead to the products, and those were at most 0.5 eV lower.", "As a test of the program alone, VASP made r²SCAN+rVV10 single points on the same structures for 1099 steps of smaller fragments without spin. Its barriers differed from our DFT code's by a mean 0.004 eV (0.6% of their mean size), and by at most 0.03."], "outcome": "The top is a saddle that was converged on DFT's forces, with a negative curvature along its mode. DFT relaxations from its two sides gave the structures before and after it. Those could stop at 0.05 eV/Å, so either may be a shelf and no true minimum.", "top_above_the_reactants_eV": {"rev-vdW-DF2": 1.87, "r²SCAN+rVV10": 1.94, "optB88-vdW": 1.84, "RPBE": 1.62, "range": "0.32 eV, 18% of their mean size (0.10 eV without RPBE)"}, "reaction_energy_eV": {"rev-vdW-DF2": 1.78, "r²SCAN+rVV10": 2.0, "optB88-vdW": 1.74, "RPBE": 1.49, "range": "0.51 eV, 29% of their mean size (0.26 eV without RPBE)", "signs": "agree"}, "rates": {"about": "By transition-state theory, at kT/h over the highest in free energy of the top and the two sides, with no tunnelling, diffusion or count of equivalent paths. Where two fragments meet, a constant is per site, and is to be multiplied by both coverages. The adsorbate's atoms vibrate harmonically on a rigid slab, with imaginary modes and those under 50 cm⁻¹ raised to that, which understates the entropy of what is loosely bound.", "°C": [200, 300, 400], "forward": {"rev-vdW-DF2_zero_point_change_to_the_top_eV": -0.03, "rev-vdW-DF2_prefactor_over_the_top_at_300_°C_per_s": "8.1e+12", "log10_rate_constant_per_s": {"rev-vdW-DF2": [-6.7, -3.2, -0.8], "r²SCAN+rVV10": [-7.5, -3.9, -1.3], "optB88-vdW": [-6.4, -3.0, -0.6], "RPBE": [-4.0, -1.0, 1.1], "range": [3.5, 2.9, 2.4], "range_without_RPBE": [1.1, 0.9, 0.7]}}, "backward": {"rev-vdW-DF2_zero_point_change_to_the_top_eV": -0.01, "rev-vdW-DF2_prefactor_over_the_top_at_300_°C_per_s": "6.8e+11", "log10_rate_constant_per_s": {"rev-vdW-DF2": [11.0, 11.1, 11.2], "r²SCAN+rVV10": [12.5, 12.4, 12.3], "optB88-vdW": [10.8, 11.0, 11.1], "RPBE": [10.5, 10.8, 10.9], "range": [2.0, 1.6, 1.4], "range_without_RPBE": [1.7, 1.4, 1.2]}}}, "in_rev-vdW-DF2": {"apart": {"TiF4*": "Ti to 1 Si and 2 Ti; F to 3 Ti; F to 1 Ti (×2)", "SiI3*": "I to 1 Ti (×3); Si to 3 Ti", "TiF3*": "Ti to 3 Si and 4 Ti; F to 1 Ti (×3)", "SiFI3*": "I to 1 Ti (×3)"}, "along_the_path": {"before": {"eV_against_the_top_on_the_structures_mesh": -0.38, "parting_Ti1–F2_Å": 1.95, "forming_F2–Si7_Å": 3.01, "bonded": "Ti to 3 Si and 4 Ti; F to 1 Ti (×3); Si to 3 Ti; I to 1 Ti (×2)"}, "top": {"eV_against_the_top_on_the_structures_mesh": 0.0, "parting_Ti1–F2_Å": 2.53, "forming_F2–Si7_Å": 2.06, "bonded": "Ti to 3 Si and 3 Ti; F to 1 Ti (×3); Si to 2 Ti; I to 1 Ti (×2)"}, "after": {"eV_against_the_top_on_the_structures_mesh": -0.12, "parting_Ti1–F2_Å": 3.19, "forming_F2–Si7_Å": 1.76, "bonded": "Ti to 3 Si and 3 Ti; F to 1 Ti (×3); Si to 2 Ti; I to 1 Ti (×2)"}}, "at_the_top": {"bonds_to_the_slab_Å": {"Ti1–Si(s)": [2.79, 2.85, 3.13], "Ti1–Ti(s)": [2.83, 3.05, 3.1], "F2–Ti(s)": [1.99], "F3–Ti(s)": [1.99], "F4–Ti(s)": [1.97], "Si7–Ti(s)": [2.69, 2.75], "I8–Ti(s)": [2.88], "I9–Ti(s)": [2.84]}, "own_bonds_Å": {"Ti1–F2": 2.53, "Ti1–F3": 2.01, "Ti1–F4": 2.0, "Ti1–F5": 1.79, "F2–Si7": 2.06, "I6–Si7": 2.51, "Si7–I8": 2.62, "Si7–I9": 2.73}, "bader_charge_e": -1.4, "bader_charges_e": {"Ti1": 1.82, "F2": -0.81, "F3": -0.72, "F4": -0.71, "F5": -0.6, "I6": -0.35, "Si7": 0.75, "I8": -0.39, "I9": -0.38}, "work_function_eV": {"clean": 4.54, "with_it": 5.1}, "d_band_centre_of_the_bonded_atoms_when_clean_eV": 0.99, "moment_of_the_cell_μB": {"clean": 2.07, "with_it": 1.18}, "largest_move_of_a_slab_atom_Å": 0.36, "wavenumbers_cm-1": "149i 23 32 42 52 67 75 80 84 94 105 111 136 148 156 167 181 192 215 262 315 338 349 412 418 430 660", "structure_Å": "Ti1 0.00 0.00 1.59; F2 0.69 -2.43 1.78; F3 1.75 0.93 1.94; F4 -1.78 0.86 1.87; F5 -0.13 -0.47 3.32; I6 0.29 -4.32 4.07; Si7 1.82 -4.12 2.10; I8 3.86 -2.64 2.83; I9 2.91 -6.56 2.65; Ti(s) 0.09 -0.15 -1.24; Ti(s) 2.24 1.57 0.13; Ti(s) -2.49 0.82 0.03; Si(s) 2.29 -1.00 -0.29; Si(s) -1.68 -1.60 -0.07; Si(s) -0.20 2.16 -0.16; Ti(s) 0.68 -2.98 -0.13; Ti(s) 2.26 -5.75 0.01; Ti(s) 3.89 -2.95 -0.03"}}, "notes": ["SiFI3* is taken as it lands from the gas, with no full bond from its Si to the slab. A form with one may be much lower, and may be the one in which it lands on another face.", "In r²SCAN+rVV10 the top lies below the reactants or the products, so the barrier is only the rise to the higher of those."], "doubts": ["Some of these results are doubtful; see the notes after them."], "notes_on_the_results": {"doubts": ["TiF4* has no spin in r²SCAN+rVV10, which would make the slab a stronger magnet. Its energy includes rev-vdW-DF2's change with spin less the clean slab's, of -0.03 eV.", "TiF4* had the program's warning on its electronic state: unconfirmed state.", "SiI3* has no spin in r²SCAN+rVV10, which would make the slab a stronger magnet. Its energy includes rev-vdW-DF2's change with spin less the clean slab's, of -0.01 eV.", "SiI3* had the program's warning on its electronic state: unconfirmed state.", "TiF3* has no spin in r²SCAN+rVV10, which would make the slab a stronger magnet. Its energy includes rev-vdW-DF2's change with spin less the clean slab's, of -0.01 eV.", "TiF3* had the program's warning on its electronic state: unconfirmed state.", "SiFI3* has no spin in r²SCAN+rVV10, which would make the slab a stronger magnet. Its energy includes rev-vdW-DF2's change with spin less the clean slab's, of 0.00 eV.", "The top has no spin in r²SCAN+rVV10, which would make the slab a stronger magnet. Its energy includes rev-vdW-DF2's change with spin less the clean slab's, of -0.03 eV.", "The top had the program's warning on its electronic state: changed order, unconfirmed state."]}, "run_times": ["a search for a fragment's poses with the learned potential PET-MAD (95 atoms): 991 s on 16 vCPUs (AMD EPYC).", "a search for a step's saddles with the learned potential PET-MAD (99 atoms): 3,009 s on 16 vCPUs (Intel Xeon).", "rev-vdW-DF2 search for a saddle and its ends in our DFT code, with the learned potential PET-MAD choosing the steps, 2 runs (99 atoms): 926 to 1,496 s each on 16 vCPUs (AMD EPYC).", "rev-vdW-DF2 relaxation of a slab in our DFT code (90 atoms): 360 s on 16 vCPUs (AMD EPYC).", "rev-vdW-DF2 single point on a slab in our DFT code, with a search for lower electronic states, 5 runs (90 to 99 atoms): 38 to 9,352 s each on 16 vCPUs (AMD EPYC, Intel Xeon).", "r²SCAN+rVV10 single point on a slab in our DFT code, with a search for lower electronic states, 2 runs (90 to 99 atoms): 319 to 334 s each on 16 vCPUs (Intel Xeon).", "optB88-vdW single point on a slab in our DFT code, with a search for lower electronic states, 2 runs (90 to 99 atoms): 889 to 1,046 s each on 16 vCPUs (AMD EPYC).", "RPBE single point on a slab in our DFT code, with a search for lower electronic states, 2 runs (90 to 99 atoms): 1,175 to 1,274 s each on 16 vCPUs (AMD EPYC).", "searches for saddles and their ends with a learned potential, and not DFT (99 atoms): 43 s on one shared H100.", "rev-vdW-DF2 force constants of an adsorbate by finite differences in our DFT code, 2 runs (99 atoms): 938 to 2,310 s each on 16 vCPUs (AMD EPYC, Intel Xeon)."]}